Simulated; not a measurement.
{"conductor": "Rh (fcc)", "boundary": "Σ7 (321)[-111] symmetric tilt boundary", "disorientation_deg": 38.2, "guest": "C", "series": ["The resistance that guests add to the Σ7 (321)[-111] symmetric tilt boundary of Rh (fcc)", "The resistance that C adds to conductors' grain boundaries"], "method": "Landauer transmission at zero bias between two semi-infinite perfect crystals, from plane-wave PAW DFT in our DFT code, in r²SCAN, PBEsol and LAK (the meta-GGA of Lebeda, Aschebrock and Kümmel), all on one structure. The junction's potential comes from a slab of 97 atoms, with about 15 Å or more of each crystal, k-points that span 38 Å or more, a Gaussian smearing of 0.1 eV and no search for lower electronic states. Each crystal's potential comes from a bulk run of its own. The plane waves fade out smoothly around 450 eV in r²SCAN, 390 eV in PBEsol and 570 eV in LAK. The conductance per area, G, is averaged over the electrons' energies at 300 K, with the atoms at rest, and is summed over 527 inequivalent k-points in r²SCAN, which the program refined. With G₁ and G₂ the perfect crystals' ballistic conductances, the specific resistance is 1/G − (1/G₁ + 1/G₂)/2, a formula that takes the arriving electrons' directions to be randomised. 1 fΩ m² is 10⁻¹⁵ Ω m². Those sizes and methods are of the cell with 3.7 guests per nm². The clean boundary has the same cutoffs, in its own repeat.", "structure_found_by": "The clean boundary is flat, ordered and at 0 K. 1,778 trials on interatomic potentials, ranked by the learned potential PET-MAD, proposed its forms. r²SCAN relaxed the best in a periodic bicrystal, whose boundaries are about 12 Å apart, and this is the lowest that ended soundly, or the simplest that ties with it. It was then set between two perfect crystals at r²SCAN's lattice, which were held at the offset of that bicrystal's grains, and r²SCAN relaxed the 19 Å between them again, in a slab with about 7 Å or more of each. At 1.23 guests per nm², a learned potential proposed the guest's sites, r²SCAN relaxed 7 of them, and the lowest sound one was taken. Each denser cell starts from that site in a smaller repeat, with no new search, so it needn't be the lowest form at its coverage, and whether it would form wasn't calculated. Every cell was relaxed as a bicrystal with guests at one of its two boundaries, whose grains could part and slide, and then between perfect crystals as the clean one was. The guests are an ordered array, and not a random one. The dilute guest had no moment over 0.1 μB, so no cell has spin.", "tests": "On 15 ordered grain boundaries in 11 conductors, 25 Å of each crystal in the slab changed the resistance by at most 0.5%. Relaxing a region about 10 Å thicker around each of those boundaries changed its resistance by at most 2%. As a second code, SIESTA with TBtrans repeated 200 of our smaller ordered boundaries in PBEsol, on the same structures and by the same formula. Of those, 95 had a guest, and 183 were drawn at random. It gave no result on 2 more. Our DFT code's whole resistance differed from SIESTA's by a median 1.3%, and by at most 20%. In seven null tests, in which the guest was the host's own atom in a shaken supercell, the resistance came within 1.5% of the clean boundary's, and our margin for a real change is twice that. Without the refined run, what the guests add in the main method moved by a median 0.2% of the clean boundary's resistance, and by at most 3%, in 51 cells of 19 cases. A null test at copper's coherent twin was then 3.6% off, so without that run the margin is 7% at a boundary that reflects under a tenth.", "lab_check": "We found no usable measurement of what a known amount of an impurity adds to a boundary's resistance. On elemental metals' clean boundaries this method missed its lab check, as in earlier studies, since real polycrystals resisted up to several times as much.", "the_dilute_site": {"about": "In r²SCAN, PBEsol and RPBE, on r²SCAN's structures, scaled to each method's lattice, at a fixed length and at 0 K. A negative energy favours the boundary over the guest's lowest site in the bulk. In 20 tests, twice the area moved such an energy by about 0.04 eV on average (3 to 6% of the mean size), and by 0.2 eV at most. The lab check above isn't of these energies.", "sort": "an added atom", "distance_from_the_boundary's_plane_A": 0.94, "segregation_energy_eV": {"r²SCAN": -0.45, "PBEsol": -0.41, "RPBE": -0.36}}, "by_coverage": [{"guests_per_nm2": 1.23, "guests'_spacing_along_their_rows_and_between_those_A": [8.5, 9.6], "doubts": ["Some of these results are doubtful; see the notes after them."], "results": {"r²SCAN": {"specific_resistance_fOhm_m2": 0.493, "conductance_per_fOhm_m2": 1.08, "perfect_crystal's_ballistic_conductance_per_fOhm_m2": 2.31, "percent_of_channels_reflected": 53.3, "program's_estimate_of_the_k_sum's_error_in_the_conductance_percent": 0.8}, "PBEsol": {"specific_resistance_fOhm_m2": 0.498, "conductance_per_fOhm_m2": 1.071, "perfect_crystal's_ballistic_conductance_per_fOhm_m2": 2.3, "percent_of_channels_reflected": 53.3, "program's_estimate_of_the_k_sum's_error_in_the_conductance_percent": 0.8}, "LAK": {"specific_resistance_fOhm_m2": 0.484, "conductance_per_fOhm_m2": 1.094, "perfect_crystal's_ballistic_conductance_per_fOhm_m2": 2.33, "percent_of_channels_reflected": 53.0, "program's_estimate_of_the_k_sum's_error_in_the_conductance_percent": 0.8}}, "clean_boundary's_specific_resistance_fOhm_m2": {"r²SCAN": 0.503, "PBEsol": 0.507, "LAK": 0.495}, "added_resistance_fOhm_m2": {"r²SCAN": -0.01, "PBEsol": -0.009, "LAK": -0.01}, "added_as_percent_of_the_clean": {"r²SCAN": -2, "PBEsol": -2, "LAK": -2}, "agreement": "The change is within our margin of 3% in every method.", "in_r²SCAN": {"guest's_neighbours_within_1.25_times_its_shortest_bonds_A": {"Rh": [1.95, 1.95, 1.97, 1.97, 2.01]}, "widening_over_the_clean_boundary_A": 0.09, "grains'_slide_from_the_start_A": 0.01, "largest_change_in_a_distance_under_3.5_A_from_the_start_A": 0.03, "guest's_Bader_charge_e": -0.52}, "notes_on_the_results": {"doubts": ["In r²SCAN and PBEsol and LAK this cell or the clean one lacks the second, refined self-consistent run, so their difference is less sure."]}}, {"guests_per_nm2": 3.7, "guests'_spacing_along_their_rows_and_between_those_A": [4.7, 5.8], "doubts": ["Some of these results are doubtful; see the notes after them."], "results": {"r²SCAN": {"specific_resistance_fOhm_m2": 0.5, "conductance_per_fOhm_m2": 1.072, "perfect_crystal's_ballistic_conductance_per_fOhm_m2": 2.31, "percent_of_channels_reflected": 53.6, "program's_estimate_of_the_k_sum's_error_in_the_conductance_percent": 0.8}, "PBEsol": {"specific_resistance_fOhm_m2": 0.508, "conductance_per_fOhm_m2": 1.06, "perfect_crystal's_ballistic_conductance_per_fOhm_m2": 2.3, "percent_of_channels_reflected": 53.8, "program's_estimate_of_the_k_sum's_error_in_the_conductance_percent": 0.8}, "LAK": {"specific_resistance_fOhm_m2": 0.491, "conductance_per_fOhm_m2": 1.086, "perfect_crystal's_ballistic_conductance_per_fOhm_m2": 2.32, "percent_of_channels_reflected": 53.3, "program's_estimate_of_the_k_sum's_error_in_the_conductance_percent": 0.8}}, "clean_boundary's_specific_resistance_fOhm_m2": {"r²SCAN": 0.503, "PBEsol": 0.507, "LAK": 0.495}, "added_resistance_fOhm_m2": {"r²SCAN": -0.003, "PBEsol": 0.001, "LAK": -0.004}, "added_as_percent_of_the_clean": {"r²SCAN": -1, "PBEsol": 0, "LAK": -1}, "agreement": "The change is within our margin of 3% in every method.", "in_r²SCAN": {"guest's_neighbours_within_1.25_times_its_shortest_bonds_A": {"Rh": [1.96, 1.97, 1.98, 1.99, 2.0]}, "widening_over_the_clean_boundary_A": 0.25, "grains'_slide_from_the_start_A": 0.03, "largest_change_in_a_distance_under_3.5_A_from_the_start_A": 0.22, "guest's_Bader_charge_e": -0.52}, "notes_on_the_results": {"doubts": ["In r²SCAN and PBEsol and LAK this cell or the clean one lacks the second, refined self-consistent run, so their difference is less sure."]}}], "the_boundary": {"about": "In r²SCAN, for the clean boundary in the periodic bicrystal. A bond joins atoms within 3.24 Å. An atom is disturbed if its neighbours lie, as a root mean square, over a tenth of the shortest bond from their places in either grain.", "lattice_constants_A": [3.801, 3.801, 3.801], "energy_J_m2": 1.349, "excess_volume_A3_per_A2": 0.25, "repeat's_area_A2": 27.0, "the_boundary's_plane_is": "a glide plane", "disturbed_atoms_per_nm2": 37.0, "net_bonds_missing_per_nm2": 22.2, "shortest_distances_A": {"bicrystal": {"Rh–Rh": 2.48}, "bulk": {"Rh–Rh": 2.69}}}, "structure_at_3.7_guests_per_nm2": {"guest's_place_among_the_atoms_between_counted_from_0": 17, "repeat_in_the_plane_A": [[4.3886, 4.1051, 0.0], [-2.1943, 4.1051, 0.0]], "lower_crystal": {"fills_the_heights_below_A": 3.165, "vectors_A": [[-2.1943, 4.1051, 0.0], [-4.3886, -4.1051, 0.0], [0.0, -2.639, 0.5079]], "atoms_A": [["Rh", 0.541, 3.379, 5.959]]}, "atoms_between_A": [["Rh", 0.537, 4.266, 3.414], ["Rh", 0.531, 1.625, 3.929], ["Rh", -1.659, 3.098, 4.439], ["Rh", 2.728, 4.564, 4.942], ["Rh", 0.533, 6.032, 5.446], ["Rh", 0.535, 3.396, 5.95], ["Rh", 0.539, 0.752, 6.468], ["Rh", 2.728, 6.325, 6.973], ["Rh", 2.722, 3.688, 7.474], ["Rh", 0.542, 5.139, 7.99], ["Rh", 0.538, 2.496, 8.472], ["Rh", -1.648, 3.966, 9.005], ["Rh", 2.746, 5.457, 9.501], ["Rh", 2.779, 2.778, 10.019], ["Rh", 0.504, 4.285, 10.592], ["Rh", 0.512, 1.567, 11.064], ["Rh", 2.674, 7.072, 11.626], ["C", 1.64, 3.085, 11.639], ["Rh", 2.852, 4.598, 12.111], ["Rh", -0.533, 4.519, 13.176], ["Rh", 1.552, 2.974, 13.609], ["Rh", 1.636, 5.78, 14.044], ["Rh", 3.841, 4.27, 14.571], ["Rh", -0.591, 2.779, 15.11], ["Rh", -0.58, 5.425, 15.622], ["Rh", 1.62, 3.983, 16.116], ["Rh", 1.606, 6.606, 16.616], ["Rh", 3.806, 5.139, 17.126], ["Rh", -0.588, 3.674, 17.649], ["Rh", 1.609, 2.222, 18.149], ["Rh", 1.612, 4.861, 18.654], ["Rh", 1.605, 7.492, 19.171], ["Rh", -0.587, 1.919, 19.671], ["Rh", -0.59, 4.557, 20.17], ["Rh", 1.607, 3.095, 20.685], ["Rh", 1.602, 5.728, 21.19], ["Rh", 3.802, 4.266, 21.706]], "upper_crystal": {"fills_the_heights_above_A": 21.955, "vectors_A": [[2.1943, -4.1051, 0.0], [4.3886, 4.1051, 0.0], [0.0, 2.639, 0.5079]], "atoms_A": [["Rh", 1.609, 7.486, 19.162]]}}, "run_times": ["r²SCAN relaxation between two leads, in our DFT code (64 atoms): 12 s on one H200.", "r²SCAN relaxation of a bicrystal and its third vector, in our DFT code, 2 runs (144 to 145 atoms): 113 to 339 s each on 32 vCPUs (Intel Xeon).", "r²SCAN relaxation between two leads, in our DFT code, 2 runs (65 to 193 atoms): 63 to 759 s each on 32 vCPUs (AMD EPYC, AMD EPYC 9755).", "r²SCAN transmission in our DFT code, 3 runs (96 to 289 atoms): 62 to 385 s each on one H100.", "PBEsol transmission in our DFT code (289 atoms): 27,980 s on 32 vCPUs (AMD EPYC 9755).", "LAK transmission in our DFT code, 2 runs (97 to 289 atoms): 81 to 472 s each on one H100.", "PBEsol transmission in our DFT code, 2 runs (96 to 97 atoms): 58 to 71 s each on one H100.", "LAK transmission in our DFT code (96 atoms): 832 s on 32 vCPUs (Intel Xeon).", "r²SCAN relaxation of a bicrystal and its third vector, in our DFT code, 2 runs (48 to 49 atoms): 108 to 135 s each on 16 vCPUs (Intel Xeon)."]}